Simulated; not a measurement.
{"step": "N2H4* → NH2NH* + H*", "covered_by": "CH2CHCH2*, 3 in the cell, or 2.9 a nm²", "face": "Ir(111)", "about": "Part of a network of reactions for the thermal atomic layer deposition of Ir on itself. The slab was cut from the crystal at rev-vdW-DF2's lattice (a = 3.859 Å), and is 11.1 Å thick, with its lowest 67% of atoms held. In rev-vdW-DF2's tests of this slab with Cl, CO and an adatom, a finer k-mesh than the energies' moved an energy of adsorption by up to 0.02 eV (1.0%), a wider cell (where the site was the same) by 0.05 eV (2.3%), and more held layers by 0.06 eV (2.9%), where the percentages are of those energies' mean size.", "method": "Plane-wave PAW DFT in our DFT code. rev-vdW-DF2 made the structures and vibrations, from starts that learned potentials proposed, and r²SCAN+rVV10, optB88-vdW and RPBE are single points on those structures. optB88-vdW is close kin to rev-vdW-DF2, so their agreement shows little. RPBE has no dispersion, so it binds large fragments too weakly, to the slab and to each other. A star marks what is adsorbed. Energies are electronic, with no zero-point energy unless they say so. PET-MAD ran with D3 dispersion. The slab is Ir96, with its lowest 64 atoms held, in a cell of 1.03 nm² by 27.5 Å, with a dipole correction. Its k-mesh is 2×2 shifted for structures and 3×3 shifted for energies, which are extrapolated from a Gaussian smearing of 0.2 eV. Each energy had a search for lower electronic states. rev-vdW-DF2's also tested for a magnet, and the other methods have spin only where it found one. In a bond or a structure the slab's atoms are marked (s) and the layer's (l), and z is from the slab's highest atom under the layer alone. Atoms count as bonded within 1.22 times the sum of their covalent radii plus 0.1 Å, and hollows of different stacking aren't told apart. Wavenumbers are with the slab held still, so by the reduced mass the stretch of a bond to one of its atoms is too low, by up to about half where that atom is much the lighter. The layer is held still too, so the stretch of a heavy atom's bond to one of its light atoms can be several times too low. The layer's copies are spectators, and whatever the equation names is added to them. Every structure has that same count, which stay whole on the slab but are arranged anew, and its energy is taken against the layer alone, as its own search arranged it, which needn't be the lowest way. What is added can squeeze the spectators into the rest of a small cell, which can cost more than on a wide face at this coverage. Only a metal atom that is added, bare or in a complex, may bond to spectators, and not if one of its ligands is their like. Any other bond to one counts as another species, and so as another step. Whether such a layer would form, or last at a process's temperature, isn't tested here. Each reactant and product is at its lowest found, in a cell of its own with the whole layer.", "the_layer_alone_in_rev-vdW-DF2": {"copies_by_their_bonds": {"C to 1 Ir (×3)": 3}}, "search": "The learned potential PET-MAD began 18 scans and 40 guesses with the bonds half made, tried tops in 64 further arrangements of the spectators, and refined the lowest. DFT tried 3 of its lowest paths, and a lower one may exist. Moves between sites, of the spectators too, are taken to be faster than the step.", "known_errors": ["Against 15 barriers of small molecules on Ru, Rh, Ir and NiAl, derived from measurements (three are those of functionals that match molecular beams, one of them RPBE), the mean absolute error was 0.41 eV (46% of the mean size) in rev-vdW-DF2, 0.50 (55%) in r²SCAN+rVV10, 0.35 (39%) in optB88-vdW and 0.16 (18%) in RPBE. On average rev-vdW-DF2 put the 7 from the gas 0.56 eV (77%) too low, the 5 splittings on the surface 0.29 eV (31%) too low and the 3 recombinations 0.28 eV (22%) too high. In rev-vdW-DF2, 29 differences between them of over 0.2 eV (0.87 on average) were 58% off, and 86% had the right sign. So rev-vdW-DF2 missed our pass mark (0.2 eV and 25%, with differences under 50% off and 85% right in sign). RPBE met it. Trends between faces are barely tested. No measured case had a halogen, a precursor or a large ligand, or was on Mo or a silicide.", "That check is of clean faces. Among spectators only two values were checked, water's binding among O on Ru and CO's barrier to burning among O on Rh (with 0.44 of a layer, against the measured 0.5), and the mean absolute error was 0.18 eV (20% of the mean size) in rev-vdW-DF2, 0.33 (37%) in r²SCAN+rVV10, 0.18 (21%) in optB88-vdW and 0.27 (30%) in RPBE. These are too few for a pass.", "A lower arrangement may exist. A fragment that is no step's reactant has seldom had such a start.", "Of 161 random states and tops on covered faces, a search twice as long from another seed found one lower by over 0.1 eV for 29 (18%), by 1.12 eV at most, and only a higher one for 25. It found one for 1 of the 2 that had none.", "In 14 random cases with no spin in the narrower cells, VASP's r²SCAN+rVV10 gave the saddles' heights over their two ends within 0.008 eV of this program's on average (1.0% of their mean size), and 0.04 eV at worst."], "outcome": "The top is a saddle that was converged on DFT's forces, with a negative curvature along its mode. DFT relaxations from its two sides gave the structures before and after it. Those could stop at 0.05 eV/Å, so either may be a shelf and no true minimum.", "top_above_the_reactants_eV": {"covered": {"rev-vdW-DF2": 0.68, "r²SCAN+rVV10": 0.62, "optB88-vdW": 0.75, "RPBE": 0.87, "range": "0.25 eV, 34% of their mean size (0.13 eV without RPBE)"}, "clean": {"rev-vdW-DF2": 0.69, "r²SCAN+rVV10": 0.74, "optB88-vdW": 0.71, "RPBE": 0.72}}, "top_above_the_free_molecule_eV": {"covered": {"rev-vdW-DF2": -0.47, "r²SCAN+rVV10": -0.71, "optB88-vdW": -0.33, "RPBE": 0.95, "range": "1.66 eV, 270% of their mean size (0.38 eV without RPBE)", "signs": "differ, but only by RPBE's"}, "clean": {"rev-vdW-DF2": -1.04, "r²SCAN+rVV10": -1.26, "optB88-vdW": -0.93, "RPBE": -0.02}}, "top_above_the_products_eV": {"covered": {"rev-vdW-DF2": 1.09, "r²SCAN+rVV10": 1.14, "optB88-vdW": 1.02, "RPBE": 0.78, "range": "0.36 eV, 36% of their mean size (0.12 eV without RPBE)"}, "clean": {"rev-vdW-DF2": 1.02, "r²SCAN+rVV10": 1.14, "optB88-vdW": 1.01, "RPBE": 0.96}}, "reaction_energy_eV": {"covered": {"rev-vdW-DF2": -0.41, "r²SCAN+rVV10": -0.52, "optB88-vdW": -0.27, "RPBE": 0.09, "range": "0.61 eV, 189% of their mean size (0.25 eV without RPBE)", "signs": "differ, but only by RPBE's"}, "clean": {"rev-vdW-DF2": -0.33, "r²SCAN+rVV10": -0.4, "optB88-vdW": -0.3, "RPBE": -0.24}}, "rise_of_the_top_from_the_clean_face_eV": {"rev-vdW-DF2": 0.57, "r²SCAN+rVV10": 0.55, "optB88-vdW": 0.61, "RPBE": 0.97, "range": "0.42 eV, 62% of their mean size (0.06 eV without RPBE)", "signs": "agree"}, "rates": {"about": "By transition-state theory, at kT/h over the highest in free energy of the top and the two sides, with no tunnelling, diffusion or count of equivalent paths. Where two fragments meet, a constant is per site, and is to be multiplied by both coverages. The adsorbate's atoms vibrate harmonically on a rigid slab, with imaginary modes and those under 50 cm⁻¹ raised to that, which understates the entropy of what is loosely bound. They leave out the layer's own vibrations and the entropy of its arrangements.", "°C": [200, 300, 400], "forward": {"rev-vdW-DF2_zero_point_change_to_the_top_eV": -0.2, "rev-vdW-DF2_prefactor_over_the_top_at_300_°C_per_s": "8.5e+11", "log10_rate_constant_per_s": {"rev-vdW-DF2": [6.9, 7.8, 8.4], "r²SCAN+rVV10": [7.5, 8.3, 8.8], "optB88-vdW": [6.1, 7.1, 7.9], "RPBE": [4.8, 6.1, 7.0], "range": [2.7, 2.2, 1.8], "range_without_RPBE": [1.4, 1.2, 0.9]}}, "backward": {"rev-vdW-DF2_zero_point_change_to_the_top_eV": -0.09, "rev-vdW-DF2_prefactor_over_the_top_at_300_°C_per_s": "1.2e+13", "log10_rate_constant_per_s": {"rev-vdW-DF2": [2.4, 4.3, 5.7], "r²SCAN+rVV10": [1.8, 3.8, 5.3], "optB88-vdW": [3.1, 4.9, 6.2], "RPBE": [5.7, 7.0, 8.0], "range": [3.9, 3.2, 2.7], "range_without_RPBE": [1.3, 1.1, 0.9]}}, "from_the_gas": {"about": "Of an ideal gas that is trapped at every collision, and then either leaves or takes this step, on 15 sites a nm². It assumes a free way to where the path begins, which may be a ready hole in the layer, so the real chance may be orders of magnitude lower.", "collisions_per_site_and_s_at_10_Pa": [14000.0, 13000.0, 12000.0], "log10_chance_per_collision_if_the_way_in_is_free": {"rev-vdW-DF2": [0.0, -0.1, -0.4], "r²SCAN+rVV10": [0.0, 0.0, 0.0], "optB88-vdW": [-0.4, -0.9, -1.3], "RPBE": [-13.7, -12.1, -10.9], "range": [13.7, 12.1, 10.9], "range_without_RPBE": [0.4, 0.9, 1.3]}}}, "in_rev-vdW-DF2": {"apart": {"N2H4*": "N to 1 Ir", "H*": "H to 1 Ir", "NH2NH*": "N to 2 Ir; N to 1 Ir"}, "along_the_path": {"before": {"eV_against_the_top_on_the_structures_mesh": -0.48, "parting_N1–H2_Å": 1.03, "bonded": "N to 1 Ir (×2)"}, "top": {"eV_against_the_top_on_the_structures_mesh": 0.0, "parting_N1–H2_Å": 1.42, "bonded": "N to 1 Ir (×2); H to 1 Ir"}, "after": {"eV_against_the_top_on_the_structures_mesh": -0.61, "parting_N1–H2_Å": 2.52, "bonded": "N to 1 Ir (×2); H to 1 Ir"}}, "at_the_top": {"bonds_to_the_slab_Å": {"N1–Ir(s)": [2.12], "H2–Ir(s)": [1.78], "N4–Ir(s)": [2.14]}, "own_bonds_Å": {"N1–H3": 1.03, "N1–N4": 1.45, "N4–H5": 1.03, "N4–H6": 1.03}, "bader_charge_e": 0.01, "bader_charges_e": {"N1": -0.63, "H2": 0.18, "H3": 0.34, "N4": -0.65, "H5": 0.38, "H6": 0.38}, "work_function_eV": {"the_layer_alone": 4.14, "with_it": 3.65}, "wavenumbers_cm-1": "1132i 171 222 323 375 483 603 657 886 955 1045 1151 1185 1276 1528 3248 3255 3344", "to_the_nearest_spectators_Å": ["H3–H(l) 2.04", "H3–H(l) 2.41", "H2–H(l) 2.71"], "structure_Å": "N1 0.00 0.00 1.81; H2 -1.24 -0.50 1.34; H3 0.52 -0.28 2.66; N4 -0.35 1.41 1.86; H5 0.43 1.97 2.21; H6 -1.19 1.55 2.44; Ir(s) 0.68 -0.43 -0.16; Ir(s) -2.07 -0.48 -0.23; Ir(s) -0.67 1.92 -0.19; H(l) 1.77 -1.88 2.51; H(l) 2.66 0.73 2.19; H(l) -3.27 -1.94 2.41"}}, "doubts": ["The barrier to getting through the layer from the gas has no estimate here, and may be what limits this step."], "run_times": ["a search for a fragment's layers with the learned potential PET-MAD (152 atoms): 3,305 s on 16 vCPUs (AMD EPYC).", "anneals by molecular dynamics, and relaxations with a learned potential, and not DFT (120 atoms): 92 s on one shared H100.", "relaxations with a learned potential, and not DFT (120 atoms): 2 s on one shared H100.", "rev-vdW-DF2 relaxation of a slab in our DFT code, 5 runs (120 atoms): 122 to 184 s each on 16 vCPUs (AMD EPYC).", "rev-vdW-DF2 single point on a slab in our DFT code, with a search for lower electronic states, 4 runs (120 to 126 atoms): 62 to 608 s each on 16 vCPUs (AMD EPYC).", "a search for a fragment's poses with the learned potential PET-MAD (102 atoms): 273 s on 16 vCPUs (AMD EPYC).", "a search for a step's saddles with the learned potential PET-MAD, 2 runs (102 to 126 atoms): 1,007 to 1,765 s each on 16 vCPUs (AMD EPYC, Intel Xeon).", "a search for a fragment's poses among spectators with the learned potential PET-MAD (126 atoms): 757 s on 16 vCPUs (AMD EPYC).", "rev-vdW-DF2 search for a saddle and its ends in our DFT code, with the learned potential PET-MAD choosing the steps (126 atoms): 1,442 s on 16 vCPUs (Intel Xeon).", "r²SCAN+rVV10 single point on a slab in our DFT code, with a search for lower electronic states, 2 runs (120 to 126 atoms): 332 to 377 s each on 16 vCPUs (AMD EPYC, Intel Xeon).", "optB88-vdW single point on a slab in our DFT code, with a search for lower electronic states, 2 runs (120 to 126 atoms): 81 to 96 s each on 16 vCPUs (AMD EPYC).", "RPBE single point on a slab in our DFT code, with a search for lower electronic states, 2 runs (120 to 126 atoms): 95 to 246 s each on 16 vCPUs (AMD EPYC, Intel Xeon).", "rev-vdW-DF2 force constants of an adsorbate by finite differences in our DFT code (126 atoms): 1,223 s on 16 vCPUs (AMD EPYC)."]}